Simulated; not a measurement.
{"formula": "Ag2GeF6", "space_group": "P2_1/c", "property": "band gap under pressure", "method": {"name": "r²SCAN, from cells of slightly less and more volume with the shape and atoms relaxed, at 0 K", "program": "dft", "known_error": "In our tests of r²SCAN on nine mostly stiff crystals without moments, the gap's dE/d ln V was on average 1.0 eV from the measured one and its dE/dP 7 meV per GPa, though a soft crystal's error per GPa can be many times that."}, "notes": ["The remaining notes are on the crystal's structure and ground state.", "r²SCAN puts Cu's and Ag's filled d levels too high, so such a compound's gap is typically 1 to 2 eV too narrow, and can close."], "caution": "Some of these results are doubtful; see the notes after them.", "values": {"gap_slope_with_pressure_meV_per_GPa": -31.2, "gap_slope_with_log_volume_eV": 1.18, "least_direct_gap_slope_with_log_volume_eV": 1.06, "hydrostatic_bulk_modulus_GPa": 37.7}, "structure": {"cell": {"a": 5.421, "b": 7.122, "c": 7.275, "beta": 121.33}, "sites": [["Ag", "4e", 0.2906, 0.061, 0.6703], ["Ge", "2a", 0, 0, 0], ["F", "4e", 0.2015, 0.716, 0.5627], ["F", "4e", 0.1409, 0.0374, 0.2821], ["F", "4e", 0.308, 0.1254, 1.0257]], "relaxed_in": "r²SCAN", "starting_structure": "a calculated one from the Alexandria database"}, "ground_state": {"method": "r²SCAN", "program": "dft", "energy_above_hull_meV_per_atom": 0, "band_gap_eV": 2.42, "magnetic_order": "none"}, "notes_on_the_results": {"notes": ["With 2% less and more volume (steps of 0.02 in ln V), and the shape and atoms relaxed, the pressure changes by +0.83 and −0.68 GPa, which is a bulk modulus of 37.7 GPa. Each 1% of volume changes a by 0.65%, b by 0.22% and c by 0.19%, and the angles too.", "The r²SCAN gap changes by −21 meV when squeezed and by +26 meV when stretched, so dE/d ln V is 1.18 eV and dE/dP is −31.2 meV per GPa.", "The least direct gap changes by −19 meV when squeezed and by +24 meV when stretched, so its dE/d ln V is 1.06 eV and its dE/dP is −28.1 meV per GPa.", "Its elastic constants didn't settle whether the structure is mechanically stable, and these results are for it with its symmetry kept.", "The remaining notes are on the crystal's structure and ground state.", "The crystal's relaxation moved far from the starting structure."]}, "run_times": {"this_property": ["r²SCAN relaxation in a fixed cell, 9 runs (18 atoms, 160 k-points): from 7 s (1 step) to 64 s (4 steps) on 16 vCPUs, summing to 2.9 min.", "r²SCAN single point with band energies, 3 runs (18 atoms, 40 k-points): from 4 s (bands at 51 k-points) to 9 s (bands at 63 k-points) on 16 vCPUs, summing to 19 s.", "Together these used 51 vCPU-minutes."]}}